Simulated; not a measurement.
{"material": "amorphous SiO₂/largely crystalline HfO₂ with an oxide layer of 75% Ba and 25% Yb", "family": "dipole layers between amorphous silica and largely crystalline hafnia", "design": {"dopant": "Yb", "codopant": "Ba", "share": 75}, "added_cations_1e14_per_cm2": {"Ba": 5.44, "Yb": 1.81}, "method": "Learned potentials made this structure. NEP89 quenched the two films, and PET-MAD relaxed them, and then, with every mass set to 25 u, melted the middle of the stack at 5000 K, held it at 3200 K for 4.5 ps, cooled it to 1400 K in 9 ps and then to 100 K, and relaxed it. r²SCAN in VASP at 420 eV (PAW, Γ point, dipole correction) then relaxed it for up to 12 steps, towards 0.12 eV/Å. Atoms tagged 0 stayed where the potentials put them, and those tagged 2 moved as one body. A threshold shift is the vacuum step of a blank, which is the same stack with a layer of HfO₂, less this stack's. The learned potential is poor for open 4f shells, so it melted Lu in place of Yb, and only the DFT relaxation tells the two apart. There Yb is trivalent, with its 4f electrons held in the core, so their levels are left out of the gap. Our DFT code has no PAW file of Eu, Gd or Yb with 4f in the core, so VASP calculated these cells. The undoped ones are our DFT code's.", "check_against_measurements": "This method missed its check: for six elements, differences between mean shifts were 0.32 V off, where 0.25 was allowed and predicting no change gives 0.44. That supports a large change's direction, and not its size. The other quantities are unchecked. No measured shift was compared for Ba. No measured shift was compared for Yb.", "limits": "There is no silicon channel, gate metal or fixed charge, and the layer was put at the interface by hand. The potentials have no explicit long-range electrostatics. PET-MAD's energies favour large dipoles more than r²SCAN's do, so it probably exaggerates differences between layers. The slab's free faces can set its gap. The melt's height is fixed by an assumed volume for each oxide, which the added thickness mostly repeats.", "note": "This is one small glass. Its step scatters from glass to glass by 0.6 to 1.2 V, depending on the layer, so only the mean of many is a prediction. A state's shares are of its weight inside VASP's PAW spheres, and another division would give other shares.", "zero_of_the_shifts": "The blank only adds HfO₂ to HfO₂, which should shift nothing, yet its vacuum step lies 0.26 ± 0.05 V from that of the stack with no layer, for an unknown cause. So the zero of these shifts is unsure by about that much, and those from the blank were mostly more negative than the measured ones.", "threshold_shift_of_all_cells_V": {"mean": -1.179, "standard_error": 0.086, "cells": 127, "mean_from_the_stack_with_no_layer": -0.911}, "r2SCAN": {"vacuum_step_hafnia_less_silica_eV": -1.337, "slab_gap_eV": 3.688, "highest_filled_state_shares": {"Si": 0.0, "O": 0.81, "Hf": 0.01, "Ba": 0.04, "Yb": 0.13}, "lowest_empty_state_shares": {"Si": 0.0, "O": 0.15, "Hf": 0.84, "Ba": 0.0, "Yb": 0.0}, "threshold_shift_V": -0.279, "largest_force_left_eV_per_angstrom": 0.699, "dopants": {"Ba": {"effective_coordination_number": 4.88, "oxygen_bond_angstrom": 2.657, "share_of_its_oxygens_on_Si": 0.62, "share_of_its_oxygens_on_Hf": 0.33}, "Yb": {"effective_coordination_number": 4.34, "oxygen_bond_angstrom": 2.12, "share_of_its_oxygens_on_Si": 0.5, "share_of_its_oxygens_on_Hf": 0.4}}, "Si_O_Si_bridges": 43, "oxygens_on_one_Si": 11, "O_O_bonds": 0}, "structure_from_the_learned_potentials": {"cell_angstrom": [10.5, 10.5, 30.0], "elements": "Si O Si O O O O O O Si O O O O Si Si O Si O Si O O O O Si O Si Si O O Si O O Si Si Si O O O Si O Si O O O Si Si Si Si O O O O O O O O O O O Si Si O O Si O O Si O O O O Hf O O O O O O O O O O O Hf Hf Hf O Hf O O O O O Hf Hf O O Hf O Hf O O O Hf O O O O Hf Hf O O Hf O O O O Hf Hf O O Hf Hf O O Hf O O Hf O O O Hf Hf O O O Hf O Hf O Hf O Ba Yb Ba Yb O O O Ba Ba O Ba O Ba O O O O", "tags": "11101010110010101110000110000110000010011010110111100110111000100001110011112122211211121222111221212222121122212221211121121112211112211221222211111111111111111", "positions_angstrom": [[6.728, 8.985, 10.988], [10.287, 0.944, 10.486], [3.986, 9.757, 11.837], [9.895, 1.526, 6.417], [5.841, 3.91, 13.139], [2.95, 8.216, 5.695], [5.615, 9.494, 12.04], [3.954, 6.67, 9.12], [9.926, 3.238, 15.888], [8.349, 3.243, 15.924], [7.539, 0.433, 5.648], [5.524, 9.154, 5.62], [1.131, 7.069, 12.158], [8.316, 4.594, 8.06], [8.659, 1.183, 14.057], [4.426, 3.384, 8.943], [3.839, 0.881, 11.747], [7.238, 4.42, 9.264], [9.348, 2.37, 13.153], [0.412, 2.685, 6.96], [1.203, 8.597, 7.606], [1.874, 0.763, 8.584], [1.94, 2.366, 6.544], [7.188, 5.829, 10.105], [8.053, 6.361, 11.331], [10.326, 4.081, 6.395], [7.068, 9.426, 6.09], [8.041, 10.284, 8.69], [0.317, 2.795, 8.589], [5.935, 8.23, 9.823], [6.718, 5.095, 13.914], [9.375, 7.399, 7.64], [2.1, 6.208, 7.189], [9.219, 7.242, 6.023], [4.06, 9.236, 6.349], [2.875, 1.327, 7.394], [1.763, 1.372, 13.33], [3.12, 4.274, 8.614], [8.546, 5.795, 5.698], [4.619, 4.098, 11.942], [7.884, 7.988, 11.517], [1.636, 7.568, 6.416], [9.653, 0.112, 14.704], [5.764, 4.244, 8.589], [7.655, 3.289, 10.306], [2.632, 1.958, 12.144], [8.265, 1.59, 6.525], [4.405, 8.191, 9.325], [0.503, 6.744, 10.749], [4.672, 3.193, 10.564], [7.557, 10.25, 10.25], [0.289, 7.352, 5.49], [3.415, 0.221, 6.35], [9.605, 5.935, 11.085], [3.545, 9.013, 10.444], [9.588, 9.929, 8.354], [7.676, 5.784, 12.794], [1.895, 2.371, 10.75], [4.434, 5.632, 11.776], [7.849, 1.303, 8.104], [10.303, 8.498, 8.404], [2.657, 5.803, 8.664], [1.432, 5.922, 9.719], [7.112, 9.356, 7.722], [8.732, 4.411, 6.516], [4.313, 8.902, 7.901], [8.168, 8.371, 5.489], [0.935, 1.675, 9.62], [3.17, 9.266, 13.09], [0.031, 8.121, 9.965], [4.19, 2.051, 8.04], [7.878, 3.098, 6.024], [5.281, 6.772, 16.746], [7.589, 0.614, 12.96], [3.812, 7.87, 16.117], [2.735, 8.621, 19.032], [0.761, 4.224, 24.51], [5.956, 0.63, 18.735], [4.263, 4.224, 24.51], [0.762, 9.473, 24.511], [9.514, 1.815, 22.501], [1.797, 3.58, 17.432], [4.869, 8.839, 20.649], [7.762, 9.472, 24.51], [4.393, 9.883, 19.116], [3.844, 3.504, 17.786], [6.084, 7.317, 20.162], [4.264, 9.473, 24.511], [2.475, 7.054, 20.326], [6.013, 9.79, 22.691], [6.011, 1.817, 22.501], [9.514, 9.79, 22.69], [7.983, 8.134, 19.762], [4.256, 0.976, 20.776], [0.941, 4.493, 18.947], [2.512, 8.322, 24.082], [4.259, 7.033, 24.448], [1.188, 6.501, 15.186], [9.514, 3.073, 24.083], [7.725, 1.809, 15.332], [4.263, 5.658, 22.98], [7.765, 4.223, 24.511], [7.765, 7.031, 24.451], [4.264, 1.783, 24.458], [9.428, 6.899, 20.35], [2.512, 4.542, 22.692], [4.06, 2.133, 16.449], [0.853, 5.766, 20.852], [9.514, 4.537, 22.688], [6.013, 3.072, 24.084], [9.514, 8.322, 24.082], [9.815, 0.571, 18.72], [0.763, 7.031, 24.455], [4.264, 0.411, 22.985], [2.507, 7.068, 22.497], [4.261, 6.204, 20.7], [0.764, 1.782, 24.457], [1.979, 6.173, 18.57], [7.453, 4.51, 19.021], [0.956, 9.816, 19.0], [2.515, 1.82, 22.503], [5.545, 8.426, 18.158], [9.461, 1.589, 20.398], [2.513, 3.074, 24.086], [0.797, 0.516, 20.892], [9.485, 5.372, 18.918], [2.36, 1.922, 20.432], [6.014, 4.54, 22.693], [6.014, 7.066, 22.499], [6.168, 1.818, 20.308], [7.619, 5.796, 20.829], [2.9, 3.643, 19.696], [7.744, 0.549, 20.884], [7.764, 0.408, 22.984], [0.762, 5.66, 22.981], [7.978, 2.966, 20.212], [2.55, 0.692, 18.813], [7.763, 1.781, 24.453], [0.764, 0.41, 22.984], [0.47, 2.939, 20.149], [7.765, 5.657, 22.982], [9.516, 7.065, 22.499], [6.013, 8.323, 24.081], [2.514, 9.794, 22.694], [5.167, 1.392, 14.356], [1.875, 7.455, 16.821], [10.448, 4.872, 13.841], [8.492, 1.744, 11.316], [3.415, 3.279, 12.756], [7.675, 3.548, 17.33], [7.814, 4.387, 14.869], [0.515, 9.606, 12.713], [3.296, 6.808, 13.662], [5.608, 3.421, 19.177], [7.915, 9.856, 17.637], [4.194, 5.209, 16.933], [1.232, 1.418, 16.008], [5.949, 6.183, 14.851], [0.432, 8.23, 20.11], [6.36, 6.1, 18.451], [0.721, 9.218, 17.165]]}, "structure_after_r2SCAN": {"cell_angstrom": [10.5, 10.5, 30.0], "elements": "Si O Si O O O O O O Si O O O O Si Si O Si O Si O O O O Si O Si Si O O Si O O Si Si Si O O O Si O Si O O O Si Si Si Si O O O O O O O O O O O Si Si O O Si O O Si O O O O Hf O O O O O O O O O O O Hf Hf Hf O Hf O O O O O Hf Hf O O Hf O Hf O O O Hf O O O O Hf Hf O O Hf O O O O Hf Hf O O Hf Hf O O Hf O O Hf O O O Hf Hf O O O Hf O Hf O Hf O Ba Yb Ba Yb O O O Ba Ba O Ba O Ba O O O O", "tags": "11101010110010101110000110000110000010011010110111100110111000100001110011112122211211121222111221212222121122212221211121121112211112211221222211111111111111111", "positions_angstrom": [[6.733, 9.122, 11.296], [10.222, 0.943, 10.389], [3.81, 9.62, 11.882], [9.895, 1.526, 6.417], [5.896, 3.56, 13.027], [2.95, 8.216, 5.695], [5.393, 9.368, 12.248], [3.954, 6.67, 9.12], [9.839, 2.361, 15.725], [8.278, 2.561, 15.615], [7.539, 0.433, 5.648], [5.524, 9.154, 5.62], [1.102, 7.057, 12.122], [8.316, 4.594, 8.06], [8.495, 0.477, 13.765], [4.426, 3.384, 8.943], [3.676, 0.747, 11.706], [7.233, 4.466, 9.265], [9.2, 1.732, 12.985], [0.412, 2.685, 6.96], [1.203, 8.597, 7.606], [1.874, 0.763, 8.584], [1.94, 2.366, 6.544], [7.151, 5.888, 10.073], [8.002, 6.334, 11.356], [10.326, 4.081, 6.395], [7.068, 9.426, 6.09], [8.041, 10.284, 8.69], [0.317, 2.795, 8.589], [5.888, 8.406, 10.036], [6.836, 4.676, 13.822], [9.375, 7.399, 7.64], [2.1, 6.208, 7.189], [9.219, 7.242, 6.023], [4.06, 9.236, 6.349], [2.875, 1.327, 7.394], [1.607, 1.394, 13.292], [3.12, 4.274, 8.614], [8.546, 5.795, 5.698], [4.648, 3.916, 11.948], [7.815, 7.94, 11.664], [1.636, 7.568, 6.416], [9.503, -0.557, 14.432], [5.764, 4.244, 8.589], [7.66, 3.35, 10.33], [2.565, 1.882, 12.122], [8.265, 1.59, 6.525], [4.431, 8.204, 9.362], [0.464, 6.679, 10.735], [4.655, 3.073, 10.537], [7.51, 10.239, 10.204], [0.289, 7.352, 5.49], [3.415, 0.221, 6.35], [9.552, 5.905, 11.046], [3.414, 8.917, 10.459], [9.588, 9.929, 8.354], [7.623, 5.557, 12.741], [1.818, 2.375, 10.76], [4.501, 5.459, 11.858], [7.849, 1.303, 8.104], [10.303, 8.498, 8.404], [2.657, 5.803, 8.664], [1.416, 5.881, 9.707], [7.112, 9.356, 7.722], [8.732, 4.411, 6.516], [4.313, 8.902, 7.901], [8.168, 8.371, 5.489], [0.913, 1.667, 9.59], [2.938, 9.22, 13.148], [0.006, 8.082, 9.954], [4.19, 2.051, 8.04], [7.878, 3.098, 6.024], [5.132, 5.504, 16.741], [7.596, -0.115, 12.508], [3.637, 6.61, 16.252], [2.522, 7.195, 18.794], [0.633, 2.735, 24.378], [5.788, -0.87, 18.641], [4.135, 2.736, 24.378], [0.634, 7.984, 24.378], [9.386, 0.326, 22.368], [1.679, 2.364, 17.389], [4.307, 7.157, 20.562], [7.634, 7.983, 24.377], [4.156, 8.435, 19.046], [3.719, 2.292, 17.752], [5.886, 5.843, 20.132], [4.136, 7.984, 24.378], [2.52, 5.72, 20.264], [5.885, 8.301, 22.558], [5.883, 0.328, 22.369], [9.386, 8.301, 22.557], [7.808, 6.663, 19.773], [4.13, -0.568, 20.644], [0.848, 3.134, 19.002], [2.384, 6.834, 23.949], [4.131, 5.544, 24.316], [1.407, 5.342, 14.917], [9.386, 1.584, 23.951], [7.516, 1.227, 14.904], [4.135, 4.169, 22.848], [7.637, 2.735, 24.379], [7.637, 5.542, 24.318], [4.136, 0.294, 24.325], [9.326, 5.476, 20.271], [2.384, 3.053, 22.56], [3.852, 0.881, 16.486], [0.77, 4.348, 20.763], [9.386, 3.048, 22.556], [5.885, 1.584, 23.952], [9.386, 6.833, 23.949], [9.669, -0.865, 18.589], [0.635, 5.542, 24.322], [4.136, -1.078, 22.852], [2.379, 5.58, 22.364], [4.159, 4.613, 20.681], [0.636, 0.293, 24.324], [2.113, 4.68, 18.589], [7.302, 3.129, 18.883], [0.758, 8.325, 18.878], [2.387, 0.331, 22.37], [5.438, 7.006, 18.249], [9.338, 0.132, 20.258], [2.385, 1.586, 23.953], [0.648, -0.969, 20.766], [9.426, 3.992, 18.836], [2.216, 0.421, 20.298], [5.886, 3.052, 22.56], [5.886, 5.577, 22.366], [6.051, 0.351, 20.137], [7.51, 4.286, 20.705], [2.815, 2.136, 19.655], [7.616, -0.882, 20.766], [7.636, -1.081, 22.851], [0.634, 4.171, 22.848], [7.885, 1.451, 19.82], [2.369, -0.787, 18.679], [7.635, 0.292, 24.32], [0.636, -1.079, 22.852], [0.364, 1.462, 20.019], [7.637, 4.168, 22.849], [9.388, 5.577, 22.366], [5.885, 6.834, 23.948], [2.386, 8.305, 22.561], [4.955, 1.128, 14.352], [1.712, 5.919, 16.813], [10.65, 3.889, 13.546], [8.357, 1.626, 11.115], [3.407, 3.143, 12.752], [7.459, 2.831, 16.966], [7.992, 3.847, 14.6], [0.426, 9.547, 12.322], [3.196, 6.652, 13.61], [5.524, 1.981, 19.013], [7.82, 8.228, 17.626], [4.244, 3.794, 16.596], [1.096, 0.483, 15.838], [6.068, 5.556, 14.945], [0.319, 6.792, 20.09], [6.04, 4.657, 18.493], [0.24, 7.457, 17.216]]}, "run_times": ["melt and quench of 2 cells with the learned potential PET-MAD, 64 runs (161 atoms): 2,278 to 5,481 s each on 4 vCPUs (AMD EPYC, Intel Xeon).", "r²SCAN relaxation in VASP, 127 runs (161 atoms): 1,347 to 9,140 s each on 16 vCPUs (AMD EPYC, Intel Xeon).", "HSE06 single point in VASP, 4 runs (161 atoms): 1,898 to 2,344 s each on 16 vCPUs (AMD EPYC)."]}